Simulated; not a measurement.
{"formula": "CuInO(PO4)", "space_group": "Pnma", "property": "band gap", "method": {"name": "HSE06, without phonons or spin–orbit coupling", "program": "dft", "known_error": "In our tests on nine magnetic oxides of copper, HSE06's gap was always wider than the measured one, by 1.4 eV on average."}, "notes": ["Whether the gap is direct is judged in the zone of the magnetic cell, which is twice as large as the crystal's primitive cell and folds its bands.", "Excitations within a partly filled d shell can absorb light far below this gap.", "HSE06 with spin–orbit coupling isn't set up here for magnets.", "Spin–orbit coupling, which is left out, may change this gap.", "The remaining notes are on the crystal's structure and ground state.", "r²SCAN can choose the wrong magnetic order, or give one to a crystal that really has none."], "structure": {"cell": {"a": 7.84, "b": 6.645, "c": 7.277}, "sites": [["Cu", "4a", 0, 0, 0], ["In", "4c", 0.1774, 0.25, 0.2874], ["P", "4c", 0.3951, 0.25, 0.8583], ["O", "4c", 0.0681, 0.25, 0.5489], ["O", "4c", 0.2457, 0.25, 0.9925], ["O", "4c", 0.4319, 0.25, 0.3762], ["O", "8d", 0.1215, 0.563, 0.2308]], "relaxed_in": "r²SCAN", "starting_structure": "a measured one from the Crystallography Open Database"}, "values": {"band_gap_eV": 4.11, "gap_type": "indirect", "least_direct_gap_eV": 4.21, "band_gap_with_spin_orbit_eV": null, "sizes_of_the_largest_moments_within_atomic_spheres_μB": {"Cu": 0.76}}, "ground_state": {"method": "r²SCAN", "program": "dft", "energy_above_hull_meV_per_atom": 15, "band_gap_eV": 1.68, "magnetic_order": "antiferromagnetic"}, "run_times": {"this_property": ["HSE06 single point with band energies (64 atoms, 8 k-points, bands at 1 k-point, spin-polarised): 64 s on 32 vCPUs (AMD EPYC)."]}}